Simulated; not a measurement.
{"material": "amorphous SiO₂/largely crystalline HfO₂ with an oxide layer of 75% Th and 25% B", "family": "dipole layers between amorphous silica and largely crystalline hafnia", "design": {"dopant": "B", "codopant": "Th", "share": 75}, "added_cations_1e14_per_cm2": {"B": 1.81, "Th": 5.44}, "method": "Learned potentials made this structure. NEP89 quenched the two films, and PET-MAD relaxed them, and then, with every mass set to 25 u, melted the middle of the stack at 5000 K, held it at 3200 K for 4.5 ps, cooled it to 1400 K in 9 ps and then to 100 K, and relaxed it. r²SCAN at 500 eV (PAW, Γ point, dipole correction) then relaxed it for up to 12 steps, towards 0.12 eV/Å. Atoms tagged 0 stayed where the potentials put them, and those tagged 2 moved as one body. The undoped stacks' and crystalline oxides' values were calculated beforehand in the DFT code, with the same PAW files. A threshold shift is the vacuum step of a blank, which is the same stack with a layer of HfO₂, less this stack's.", "check_against_measurements": "This method missed its check: for six elements, differences between mean shifts were 0.32 V off, where 0.25 was allowed and predicting no change gives 0.44. That supports a large change's direction, and not its size. The other quantities are unchecked. No measured shift was compared for B. No measured shift was compared for Th.", "limits": "There is no silicon channel, gate metal or fixed charge, and the layer was put at the interface by hand. The potentials have no explicit long-range electrostatics. PET-MAD's energies favour large dipoles more than r²SCAN's do, so it probably exaggerates differences between layers. The slab's free faces can set its gap. The melt's height is fixed by an assumed volume for each oxide, which the added thickness mostly repeats.", "note": "This is one small glass. Its step scatters from glass to glass by 0.6 to 1.2 V, depending on the layer, so only the mean of many is a prediction. A state's shares are as the DFT code divides it among the atoms, and another division would give other shares.", "zero_of_the_shifts": "The blank only adds HfO₂ to HfO₂, which should shift nothing, yet its vacuum step lies 0.26 ± 0.05 V from that of the stack with no layer, for an unknown cause. So the zero of these shifts is unsure by about that much, and those from the blank were mostly more negative than the measured ones.", "threshold_shift_of_all_cells_V": {"mean": -0.376, "standard_error": 0.064, "cells": 128, "mean_from_the_stack_with_no_layer": -0.111}, "r2SCAN": {"vacuum_step_hafnia_less_silica_eV": -1.164, "slab_gap_eV": 4.064, "highest_filled_state_shares": {"O": 0.95, "Si": 0.0, "Hf": 0.03, "Th": 0.03, "B": 0.0}, "lowest_empty_state_shares": {"O": 0.43, "Si": 0.0, "Hf": 0.56, "Th": 0.0, "B": 0.0}, "threshold_shift_V": 0.137, "largest_force_left_eV_per_angstrom": 0.098, "dopants": {"B": {"effective_coordination_number": 2.99, "oxygen_bond_angstrom": 1.371, "share_of_its_oxygens_on_Si": 0.0, "share_of_its_oxygens_on_Hf": 0.83}, "Th": {"effective_coordination_number": 6.07, "oxygen_bond_angstrom": 2.353, "share_of_its_oxygens_on_Si": 0.38, "share_of_its_oxygens_on_Hf": 0.7}}, "Si_O_Si_bridges": 42, "oxygens_on_one_Si": 12, "O_O_bonds": 0}, "structure_from_the_learned_potentials": {"cell_angstrom": [10.5, 10.5, 29.0], "elements": "O Si O Si O O O O O O Si O Si O O O O Si O Si O O O Si O O Si O O O O Si Si Si O O Si O Si O O O O O O O Si Si Si O Si O Si Si O Si O O O O Si O Si Si O O O O O O Si O O Hf O O O O O O O Hf O O Hf O O Hf Hf Hf Hf O O O O O Hf O O O O O Hf O Hf Hf Hf O Hf O Hf Hf O O O Hf O Hf Hf O O O O Hf O O O O O O Hf O O Hf O O Hf O O Hf Hf O O O Th Th O Th O O O O O Th O Th B O O O Th O O O O O B", "tags": "10001100010110110101101110011001111100011100111000100111100001000000010011211212221112221112221121211221212112211211211221221222211222112112221111111111111111111111111", "positions_angstrom": [[1.21, 3.093, 10.039], [8.499, 0.38, 6.225], [6.005, 5.307, 7.817], [9.253, 5.872, 6.76], [8.692, 2.647, 11.139], [6.878, 3.618, 9.764], [2.183, 1.842, 8.006], [8.112, 10.235, 7.668], [0.698, 2.908, 6.086], [6.406, 9.143, 9.409], [9.8, 2.844, 6.933], [9.285, 5.034, 10.086], [0.999, 1.815, 9.091], [5.594, 0.103, 7.199], [3.354, 10.423, 11.383], [8.687, 9.382, 10.976], [1.512, 9.627, 7.674], [7.232, 8.636, 10.726], [10.091, 1.973, 8.269], [9.052, 6.57, 9.634], [4.422, 4.137, 9.67], [7.318, 10.379, 5.213], [6.933, 1.117, 9.407], [4.065, 8.002, 15.249], [6.249, 1.77, 11.792], [7.854, 5.862, 5.928], [1.434, 7.113, 5.911], [2.662, 8.639, 9.642], [2.578, 7.339, 15.55], [1.994, 0.681, 5.645], [9.397, 4.352, 7.299], [1.983, 6.026, 16.367], [9.991, 8.498, 11.466], [2.094, 9.842, 10.605], [0.274, 4.16, 12.128], [5.03, 5.505, 11.923], [5.011, 2.874, 6.01], [5.503, 6.865, 5.71], [4.252, 7.87, 5.718], [7.664, 7.064, 10.394], [6.346, 8.665, 12.083], [1.142, 0.476, 9.951], [9.069, 6.907, 8.024], [4.816, 9.271, 5.002], [10.254, 7.44, 10.266], [5.177, 7.02, 14.693], [9.234, 4.157, 11.466], [2.5, 8.381, 8.066], [2.096, 2.129, 6.401], [8.59, 2.023, 6.203], [3.917, 4.737, 11.106], [5.71, 4.23, 5.429], [5.738, 3.947, 8.694], [1.622, 4.051, 11.244], [8.436, 4.892, 12.653], [7.197, 2.223, 10.564], [2.421, 5.4, 10.744], [1.685, 7.072, 7.53], [0.053, 6.23, 5.792], [9.991, 10.393, 5.919], [1.025, 9.971, 6.144], [3.614, 9.177, 14.197], [6.66, 10.376, 8.381], [6.28, 5.552, 6.216], [3.852, 8.416, 7.185], [5.303, 1.534, 5.128], [3.381, 3.003, 5.976], [5.571, 2.79, 7.555], [1.128, 8.597, 5.316], [0.999, 9.184, 11.653], [5.718, 0.02, 5.576], [2.946, 6.941, 5.225], [0.124, 0.336, 13.876], [7.069, 1.077, 16.345], [6.413, 9.208, 22.178], [9.918, 9.188, 15.76], [1.226, 0.346, 20.242], [6.41, 3.961, 22.179], [0.882, 7.782, 20.066], [8.163, 3.635, 23.99], [8.163, 8.886, 23.991], [4.661, 5.076, 22.473], [2.399, 6.079, 17.951], [10.482, 3.14, 19.586], [6.244, 1.946, 19.998], [9.911, 9.209, 22.175], [1.169, 1.193, 23.938], [8.161, 10.324, 22.465], [3.03, 1.197, 19.727], [8.596, 8.039, 16.507], [9.89, 0.948, 19.62], [9.915, 1.235, 21.984], [4.663, 1.193, 23.937], [2.909, 3.962, 22.18], [6.99, 4.421, 14.725], [3.294, 1.25, 14.028], [4.663, 10.323, 22.466], [3.588, 0.268, 18.086], [1.16, 3.633, 23.998], [7.273, 9.502, 16.777], [8.264, 2.191, 19.986], [6.412, 6.485, 21.988], [2.911, 7.739, 23.57], [8.91, 4.308, 17.238], [2.911, 2.486, 23.565], [2.894, 3.097, 14.66], [9.912, 2.489, 23.566], [0.786, 2.918, 15.14], [3.599, 0.323, 16.006], [1.157, 8.886, 23.992], [1.162, 5.074, 22.472], [8.659, 3.999, 19.113], [8.22, 6.676, 15.089], [2.914, 1.239, 21.978], [8.294, 5.608, 20.267], [2.561, 6.756, 19.886], [4.658, 3.633, 23.994], [9.368, 7.797, 20.062], [6.198, 6.075, 19.726], [9.915, 3.958, 22.179], [8.155, 1.196, 23.935], [4.446, 8.876, 16.555], [1.168, 6.446, 23.942], [1.16, 10.325, 22.465], [6.446, 0.981, 18.292], [2.916, 6.489, 21.985], [2.91, 9.214, 22.183], [9.911, 6.485, 21.988], [8.164, 6.445, 23.943], [9.872, 0.933, 17.68], [10.493, 1.119, 15.703], [6.41, 1.236, 21.979], [4.663, 8.883, 23.991], [6.413, 7.737, 23.57], [4.456, 2.671, 19.695], [6.071, 2.982, 16.386], [9.912, 7.741, 23.567], [8.768, 9.841, 20.153], [3.415, 2.311, 16.412], [6.41, 2.488, 23.563], [8.164, 5.075, 22.47], [4.662, 6.442, 23.947], [9.386, 7.39, 18.181], [4.809, 0.204, 20.377], [4.306, 4.113, 17.871], [5.52, 9.218, 18.596], [2.9, 4.79, 15.886], [0.961, 8.943, 14.19], [7.089, 7.868, 19.528], [9.782, 7.899, 12.931], [8.607, 1.924, 15.408], [6.594, 3.93, 19.186], [1.363, 4.945, 20.267], [6.691, 6.32, 13.265], [3.0, 3.575, 12.091], [4.974, 0.256, 12.822], [5.953, 3.659, 15.162], [2.211, 3.051, 18.972], [4.822, 3.636, 14.417], [4.179, 7.876, 19.669], [9.323, 4.478, 15.141], [0.46, 5.958, 15.858], [4.423, 5.31, 20.318], [5.644, 0.528, 15.085], [5.502, 5.978, 17.882], [1.698, 10.416, 15.949], [1.22, 3.738, 19.603]]}, "structure_after_r2SCAN": {"cell_angstrom": [10.5, 10.5, 29.0], "elements": "O Si O Si O O O O O O Si O Si O O O O Si O Si O O O Si O O Si O O O O Si Si Si O O Si O Si O O O O O O O Si Si Si O Si O Si Si O Si O O O O Si O Si Si O O O O O O Si O O Hf O O O O O O O Hf O O Hf O O Hf Hf Hf Hf O O O O O Hf O O O O O Hf O Hf Hf Hf O Hf O Hf Hf O O O Hf O Hf Hf O O O O Hf O O O O O O Hf O O Hf O O Hf O O Hf Hf O O O Th Th O Th O O O O O Th O Th B O O O Th O O O O O B", "tags": "10001100010110110101101110011001111100011100111000100111100001000000010011211212221112221112221121211221212112211211211221221222211222112112221111111111111111111111111", "positions_angstrom": [[1.198, 3.09, 10.023], [8.499, 0.38, 6.225], [6.005, 5.307, 7.817], [9.253, 5.872, 6.76], [8.735, 2.642, 11.077], [6.895, 3.628, 9.743], [2.183, 1.842, 8.006], [8.112, 10.235, 7.668], [0.698, 2.908, 6.086], [6.413, 9.121, 9.376], [9.8, 2.844, 6.933], [9.312, 5.028, 10.01], [0.994, 1.807, 9.085], [5.594, 0.103, 7.199], [3.384, 10.482, 11.277], [8.725, 9.4, 10.869], [1.512, 9.627, 7.674], [7.267, 8.648, 10.684], [10.091, 1.973, 8.269], [9.072, 6.574, 9.62], [4.409, 4.114, 9.644], [7.318, 10.379, 5.213], [6.926, 1.112, 9.408], [4.016, 8.07, 15.115], [6.279, 1.837, 11.784], [7.854, 5.862, 5.928], [1.434, 7.113, 5.911], [2.673, 8.631, 9.635], [2.537, 7.404, 15.42], [1.994, 0.681, 5.645], [9.397, 4.352, 7.299], [1.902, 6.075, 16.17], [10.015, 8.512, 11.394], [2.11, 9.856, 10.574], [0.261, 4.214, 12.078], [4.973, 5.602, 11.818], [5.011, 2.874, 6.01], [5.503, 6.865, 5.71], [4.252, 7.87, 5.718], [7.692, 7.066, 10.392], [6.391, 8.709, 12.041], [1.12, 0.462, 9.93], [9.069, 6.907, 8.024], [4.816, 9.271, 5.002], [10.294, 7.437, 10.214], [5.128, 7.093, 14.569], [9.233, 4.166, 11.391], [2.5, 8.381, 8.066], [2.096, 2.129, 6.401], [8.59, 2.023, 6.203], [3.882, 4.782, 11.039], [5.71, 4.23, 5.429], [5.738, 3.947, 8.694], [1.599, 4.094, 11.185], [8.407, 4.909, 12.542], [7.218, 2.234, 10.546], [2.389, 5.425, 10.641], [1.685, 7.072, 7.53], [0.053, 6.23, 5.792], [9.991, 10.393, 5.919], [1.025, 9.971, 6.144], [3.554, 9.224, 14.048], [6.66, 10.376, 8.381], [6.28, 5.552, 6.216], [3.852, 8.416, 7.185], [5.303, 1.534, 5.128], [3.381, 3.003, 5.976], [5.571, 2.79, 7.555], [1.128, 8.597, 5.316], [1.029, 9.167, 11.61], [5.718, 0.02, 5.576], [2.946, 6.941, 5.225], [0.077, 0.337, 13.686], [7.052, 1.128, 16.21], [6.28, 9.261, 21.961], [9.784, 9.303, 15.607], [1.08, 0.416, 20.013], [6.278, 4.014, 21.962], [0.774, 7.83, 19.873], [8.031, 3.688, 23.773], [8.03, 8.939, 23.774], [4.528, 5.128, 22.256], [2.298, 6.076, 17.753], [10.367, 3.171, 19.387], [6.124, 2.028, 19.804], [9.779, 9.262, 21.957], [1.037, 1.246, 23.72], [8.029, 10.377, 22.247], [2.897, 1.267, 19.532], [8.494, 8.109, 16.335], [9.736, 0.996, 19.396], [9.782, 1.288, 21.766], [4.531, 1.246, 23.72], [2.777, 4.015, 21.963], [6.943, 4.457, 14.573], [3.252, 1.296, 13.874], [4.531, 10.376, 22.248], [3.472, 0.328, 17.917], [1.028, 3.686, 23.78], [7.168, 9.541, 16.64], [8.144, 2.249, 19.798], [6.28, 6.538, 21.771], [2.779, 7.792, 23.352], [8.848, 4.35, 17.062], [2.779, 2.539, 23.348], [2.826, 3.146, 14.448], [9.78, 2.542, 23.348], [0.714, 2.941, 14.955], [3.516, 0.406, 15.861], [1.025, 8.939, 23.774], [1.029, 5.126, 22.255], [8.555, 4.052, 18.923], [8.143, 6.73, 14.935], [2.782, 1.292, 21.76], [8.199, 5.675, 20.053], [2.448, 6.81, 19.674], [4.525, 3.686, 23.776], [9.247, 7.834, 19.859], [6.075, 6.105, 19.497], [9.783, 4.011, 21.961], [8.022, 1.249, 23.718], [4.366, 8.956, 16.413], [1.036, 6.498, 23.724], [1.028, 10.378, 22.247], [6.344, 1.037, 18.123], [2.784, 6.542, 21.768], [2.778, 9.266, 21.966], [9.779, 6.538, 21.77], [8.031, 6.498, 23.726], [9.602, 0.999, 17.45], [10.39, 1.143, 15.471], [6.278, 1.288, 21.762], [4.531, 8.936, 23.774], [6.28, 7.79, 23.352], [4.338, 2.722, 19.45], [6.037, 3.004, 16.225], [9.78, 7.794, 23.35], [8.618, 9.898, 19.958], [3.329, 2.389, 16.233], [6.278, 2.541, 23.346], [8.031, 5.128, 22.253], [4.53, 6.495, 23.73], [9.334, 7.474, 17.98], [4.679, 0.267, 20.179], [4.189, 4.151, 17.643], [5.437, 9.295, 18.443], [2.801, 4.852, 15.639], [0.91, 8.937, 14.12], [6.993, 7.89, 19.303], [9.756, 7.892, 12.835], [8.524, 1.974, 15.157], [6.49, 3.994, 19.005], [1.23, 4.992, 20.058], [6.662, 6.369, 13.168], [2.967, 3.648, 12.058], [4.976, 0.286, 12.763], [5.912, 3.682, 15.007], [2.092, 3.112, 18.76], [4.769, 3.667, 14.284], [4.075, 7.904, 19.457], [9.278, 4.498, 14.964], [0.391, 6.07, 15.634], [4.299, 5.345, 20.102], [5.587, 0.568, 14.988], [5.407, 6.019, 17.658], [1.613, 10.474, 15.798], [1.095, 3.786, 19.392]]}, "run_times": ["melt and quench of 2 cells with the learned potential PET-MAD, 64 runs (167 atoms): 2,367 to 5,486 s each on 4 vCPUs (AMD EPYC, Intel Xeon).", "r²SCAN relaxation, 128 runs (167 atoms): 151 to 1,305 s each on 16 vCPUs (AMD EPYC, Intel Xeon).", "HSE06 single point, 4 runs (167 atoms): 779 to 1,494 s each on 16 vCPUs (AMD EPYC, Intel Xeon)."]}